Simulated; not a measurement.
{"formula": "Tl3SrMn2Cl9", "space_group": "P-3m1", "property": "band gap", "method": {"name": "HSE06, without phonons or spin–orbit coupling, but for the values that name the coupling", "program": "dft", "known_error": "In our tests on 44 magnetic insulators of 3d metals, HSE06 missed the measured gap, mostly an edge of absorption, by 0.7 eV on average, and was usually too wide."}, "notes": ["Excitations within a partly filled d shell can absorb light far below this gap.", "That is with the moments along c, and is only an estimate, since a magnet's band edges may be other states in the two methods.", "The remaining notes are on the crystal's structure and ground state.", "r²SCAN+U+rVV10 can choose the wrong magnetic order, or give one to a crystal that really has none."], "structure": {"cell": {"a": 7.192, "c": 9.427}, "sites": [["Tl", "1a", 0, 0, 0], ["Tl", "2d", "1/3", "2/3", 0.2671], ["Sr", "1b", 0, 0, 0.5], ["Mn", "2d", "1/3", "2/3", 0.8393], ["Cl", "3e", 0.5, 0, 0], ["Cl", "6i", 0.1688, 0.8312, 0.6971]], "relaxed_in": "r²SCAN+U+rVV10 (U = 1.7 eV on Mn)", "starting_structure": "a calculated one from the Alexandria database"}, "values": {"band_gap_eV": 4.72, "gap_type": "indirect, but nearly direct", "valence_top_at": "A", "conduction_bottom_at": "L", "least_direct_gap_eV": 4.74, "least_direct_gap_at": "L", "band_gap_with_spin_orbit_eV": 4.39, "sizes_of_the_largest_moments_within_atomic_spheres_μB": {"Mn": 4.43}}, "ground_state": {"method": "r²SCAN+U+rVV10", "program": "dft", "energy_above_hull_meV_per_atom": 58, "band_gap_eV": 3.95, "band_gap_with_spin_orbit_eV": 3.62, "magnetic_order": "antiferromagnetic"}, "notes_on_the_results": {"notes": ["The gap with spin–orbit coupling is HSE06's, less the 0.33 eV that the coupling takes from the gap in r²SCAN+U+rVV10 on this structure."]}, "run_times": {"this_property": ["HSE06 single point with band energies (15 atoms, 18 k-points, bands at 2 k-points, spin-polarised): 1.9 min on 16 vCPUs (Intel Xeon)."]}}